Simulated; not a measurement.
{"formula": "La3ScO6", "space_group": "Cmc2_1", "property": "pair of antisites", "of": {"defect": "La and Sc on each other's sites", "charge": 0}, "method": {"name": "r²SCAN supercell, relaxed in a fixed cell", "program": "dft", "known_error": "It wasn't checked against measurement; in our tests larger cells changed it by up to 0.52 eV, and may change it by more where the two atoms aren't neighbours or leave their sites."}, "notes": ["Two nearby atoms of unlike elements, from among La and Sc, were exchanged in a supercell of 80 atoms that repeats every 11.1 Å, and all atoms were relaxed in the fixed cell.", "Only the neutral defect was calculated, though in a crystal with a gap a charged one may cost less.", "An element's sites are numbered in the order in which the structure lists them.", "The remaining notes are on the crystal's structure and ground state.", "The gap in r²SCAN is typically 20 to 30% too narrow, by our tests."], "structure": {"cell": {"a": 9.439, "b": 11.848, "c": 5.83}, "sites": [["La", "4a", 0, 0.1046, 0], ["La", "8b", 0.1948, 0.393, 0.0387], ["Sc", "4a", 0, 0.3117, 0.5695], ["O", "4a", 0, 0.284, 0.2276], ["O", "4a", 0, 0.4599, 0.7304], ["O", "8b", 0.1539, 0.239, 0.7431], ["O", "8b", 0.1598, 0.0124, 0.2714]], "relaxed_in": "r²SCAN", "starting_structure": "a calculated one from the Alexandria database"}, "values": {"energy_to_exchange_two_nearby_atoms_eV": 1.35}, "ground_state": {"method": "r²SCAN", "program": "dft", "energy_above_hull_meV_per_atom": 62, "magnetic_order": "none"}, "notes_on_the_results": {"notes": ["The cheapest pair is La2–Sc (3.43 Å), whose exchange takes 1.35 eV.", "The mean distance to the atoms that were nearest to each site goes from 2.44 to 2.12 Å with Sc on La2's site (5 O, which end at 2.01 to 2.20 Å) and from 1.99 to 2.30 Å with La on Sc's site (4 O). The distances that shorten by 0.4 Å or more, to under 3.6 Å, are 1 La–La from 3.96 to 3.49 Å, 1 O–Sc from 2.43 to 2.01 Å, 1 La–O from 3.35 to 2.91 Å, 1 O–Sc from 3.35 to 2.61 Å, 1 La–O from 4.00 to 3.26 Å, 1 O–O from 3.44 to 2.94 Å and 1 more, which may include new bonds. One O atom moves by 0.6 Å.", "The crystal's gap in r²SCAN is 4.37 eV, and the swap leaves no level deep in it, and no free electrons or holes. Its filled levels lie up to about 0.2 eV above the valence band.", "A learned potential (PET-OMat) gave DFT its first guesses, and found no other low minimum by pushing the atoms around this pair, leaving aside any in which it goes back. Also relaxed: La2–Sc (3.73 Å), 0.05 eV higher; La2–Sc (3.77 Å), 0.31 eV higher; La1–Sc (3.51 Å), 0.96 eV higher.", "The remaining notes are on the crystal's structure and ground state.", "Another structure of this formula, one from the Materials Project in space group R-3, lies 18 meV per atom below the crystal."]}, "run_times": {"this_property": ["The learned potential PET-OMat, relaxations of a supercell with an antisite pair (80 atoms, 4 defect positions): 90 s on 16 vCPUs (AMD EPYC).", "r²SCAN relaxation in a fixed cell, 5 runs (80 atoms, 6 k-points): from 23 s to 54 s (both of those: 5 steps) on 16 vCPUs, summing to 3.5 min.", "r²SCAN single point, 10 runs (80 atoms): from 28 s to 95 s (both of those: 6 k-points, spin-polarised) on 16 vCPUs, summing to 11 min.", "r²SCAN single point, 2 runs (20 atoms): 28 s (24 k-points) and 45 s (64 k-points) on 4 vCPUs (Intel Xeon).", "Together these used 4.3 vCPU-hours.", "Its runs, timed or not, include those on the perfect crystal."]}}